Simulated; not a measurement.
{"formula": "CrFePt2", "space_group": "I-4m2", "property": "optical response and colour of a metal", "method": {"name": "r²SCAN", "program": "dft", "known_error": "In our tests on 21 metals, its reflectance near 633 nm missed the measured one by 4 percentage points in the median, but by 19 to 28 in copper, TiN and AuAl₂, and in an earlier test by 38 in VN."}, "notes": ["The spectrum is that of independent particles, without local fields or spin–orbit coupling. The free electrons' damping isn't calculated, but taken as 0.1 eV. The transitions between bands are smeared by 0.1 eV, and their lifetimes, which would smooth peaks and dips, are left out.", "A reflectance is a flat surface's at normal incidence, and the colour is that of its mirror reflection in daylight. They and ε are means over polarisations. The film is free-standing and has that mean ε, and the sunlight is AM1.5G. The sphere is far smaller than the wavelength, and a value for a range is a mean over photon energy.", "These are the figures of the magnetic order that is given, and can change much with that order. The plasma energy and colour can be far off if the moments are false.", "The lowest plasmon is taken as the first energy at which ε₁ rises through zero with an ε₂ under 2, or under 5 if that zero is sharp.", "The remaining notes are on the crystal's structure and ground state.", "r²SCAN puts the magnetic metals Cr, Fe and Co too low in energy beside many of their compounds, so one that has been made can seem unstable, most of all where that element is among its competing phases.", "r²SCAN can give a metal moments that are too large, or that the real one lacks, and can choose the wrong order."], "structure": {"cell": {"a": 3.799, "c": 7.894}, "sites": [["Cr", "2a", 0, 0, 0], ["Fe", "2c", 0, 0.5, 0.25], ["Pt", "2b", 0, 0, 0.5], ["Pt", "2d", 0, 0.5, 0.75]], "relaxed_in": "r²SCAN", "starting_structure": "a calculated one from the Alexandria database"}, "values": {"unscreened_plasma_energy_of_free_electrons_eV": 4.29, "least_unscreened_plasma_energy_over_polarisations_eV": 3.63, "polarisation_of_plasmon_and_onset": "along c", "lowest_plasmon_eV": null, "interband_onset_eV": null, "reflectance_percent": {"450 nm": 58, "550 nm": 60, "633 nm": 62, "650 nm": 63}, "permittivity_at_633_nm": {"ε1": -2.0, "ε2": 31}, "interband_ε2": {"0.5 eV": 42, "0.75 eV": 39, "1 eV": 44, "1.25 eV": 39, "1.5 eV": 36, "2 eV": 29, "3 eV": 20, "5 eV": 7.2}, "plasmonic_quality_−ε1/ε2_at_633_nm": 0.06, "colour_CIELAB": {"L*": 82, "a*": 0, "b*": 1, "C*": 1}, "sunlight_absorbed_by_an_opaque_piece_percent": 38, "daylight_through_a_10_nm_film_percent": 15, "width_of_hyperbolic_range_eV": 0.0, "absorption_of_a_small_sphere_in_water_um2_per_um3": {"400 to 700 nm": 11, "700 to 1350 nm": 3.3}, "mean_interband_ε2_from_800_to_2500_nm": 40}, "ground_state": {"method": "r²SCAN", "program": "dft", "energy_above_hull_meV_per_atom": 82, "magnetic_order": "ferrimagnetic"}, "notes_on_the_results": {"notes": ["The free electrons' plasma energy is 4.29 eV (3.6 across c and 5.4 along c). The plasmon is given for light polarised along c, where the crystal conducts best. That polarisation's ε₁ first rises through zero at 0.82 eV, but with an ε₂ of 50 that is too damped to count as a plasmon. That polarisation has no plasmon up to 24 eV.", "For light polarised along c, the ε₂ of the transitions between bands is already over 1 at 0.3 eV, the lowest energy that is looked at, so no onset is given.", "At 633 nm, by axis, ε is 0.73 + 35i across c and −7.3 + 23i along c.", "The absorption of a small sphere of it in water has no strong, clear peak between 0.5 and 5 eV, but rises to 72 μm² per μm³ by 5 eV. The sphere's plasmon needs ε₁ near −3.5 and a small ε₂.", "From 0.99 eV to 2.27 eV, ε₁ is negative for one polarisation and positive for another, and that is the widest of several such stretches. But to count as hyperbolic it has to be larger in size than ε₂ in both, and no such range is 0.05 eV wide. Within that stretch it comes nearest at 1.52 eV, where ε is 15 + 37i across c and −15 + 36i along c."]}, "run_times": {"this_property": ["r²SCAN single point with independent-particle optics (4 atoms, 3,888 k-points, 972-point k-mesh for the optics, 73 bands, k·p interpolation between the k-points, spin-polarised): 2.1 min on 4 vCPUs (AMD EPYC)."]}}